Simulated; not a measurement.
{"formula": "NaLi3GeO4", "space_group": "I4_1/a", "property": "phonon spectrum", "method": {"name": "harmonic phonons by finite displacements in r²SCAN", "program": "The DFT code for the forces and phonopy 4.13 for the interpolation, with our own scripts for the force constants and sums", "known_error": "In our tests of r²SCAN on insulators without moments, the highest optical frequency at Γ, without any longitudinal shift, was typically 1.3% from the measured one (91 crystals) and the entropy at 298 K 1.2% (62), with nine in ten within about 6 and 4%, but one soft polar mode was 30% too low."}, "notes": ["The force constants are from frozen waves at 3 distinct wavevectors, on a superlattice that is at least 12 Å across.", "The LO–TO splitting is from Born charges and ε∞ found by perturbation theory with r²SCAN.", "The optical frequencies at Γ are without the shift of the longitudinal modes.", "The sums over the modes are given whether or not the crystal survives to each temperature, and leave out anharmonicity and thermal expansion.", "An instability between the calculated wavevectors could be missed, as could a weak one to a uniform strain.", "The Debye temperature is that of a Debye spectrum with the same mean frequency, and can lie far from the usual one, which rests on the sound waves.", "The dispersion's lines are in the reciprocal axes of the conventional cell, and run from Γ up to the wave that doubles the primitive cell. A point with * is interpolated, which is least sure for the lowest branches, and can make a real mode imaginary. At ζ = 0 the longitudinal modes have their shift for that direction. Only the lowest and the highest modes are listed, and … stands for the rest.", "Wavevectors q are in the reciprocal axes of the conventional cell.", "The remaining notes are on the crystal's structure and ground state.", "The gap in r²SCAN is typically 20 to 30% too narrow, by our tests."], "values": {"has_imaginary_modes": false, "highest_frequency_cm-1": 830, "optical_frequencies_at_gamma_cm-1": [65, 78, 94, 94, 96, 102, 102, 106, 109, 112, 112, 112, 119, 119, 123, 124, 124, 126, 126, 133, 133, 140, 142, 142, 148, 148, 151, 151, 151, 154, 158, 161, 164, 165, 166, 172, 172, 172, 173, 174, 174, 179, 180, 180, 186, 186, 190, 190, 193, 193, 197, 203, 204, 209, 209, 209, 217, 217, 217, 217, 220, 221, 229, 232, 241, 241, 242, 245, 245, 246, 246, 247, 247, 264, 264, 265, 269, 273, 273, 278, 302, 302, 304, 306, 306, 310, 313, 314, 314, 314, 321, 321, 322, 331, 331, 331, 338, 338, 339, 346, 348, 349, 350, 353, 353, 354, 358, 358, 367, 370, 370, 372, 377, 377, 381, 386, 386, 394, 394, 395, 400, 403, 406, 412, 412, 413, 415, 415, 420, 425, 433, 434, 448, 464, 464, 465, 465, 468, 473, 479, 487, 492, 494, 494, 498, 498, 503, 510, 512, 513, 514, 514, 517, 517, 518, 529, 532, 532, 539, 539, 539, 539, 540, 542, 543, 556, 556, 556, 556, 558, 560, 560, 565, 569, 572, 578, 578, 580, 586, 586, 597, 719, 722, 722, 724, 724, 725, 725, 726, 728, 730, 733, 733, 744, 744, 748, 750, 751, 751, 757, 769, 770, 785, 786, 786, 794, 795, 795, 797, 804, 804, 804, 807], "highest_longitudinal_frequency_at_gamma_cm-1": 830, "frequencies_at_zone_boundary_cm-1": {"q = (1/2, 1/2, 0)": [61, 61, 65, 65, 79, 79, 100, 100, 103, 103, 108, 108, 112, 112, 120, 120, 121, 121, 127, 127, 128, 128, 133, 133, 138, 138, 143, 143, 145, 145, 151, 151, 153, 153, 157, 157, 159, 159, 167, 167, 172, 172, 174, 174, 176, 176, 180, 180, 183, 183, 189, 189, 193, 193, 200, 200, 205, 205, 208, 208, 220, 220, 223, 223, 233, 233, 241, 241, 244, 244, 250, 250, 258, 258, 259, 259, 267, 267, 272, 272, 274, 274, 283, 283, 290, 290, 303, 303, 312, 312, 320, 320, 324, 324, 325, 325, 332, 332, 334, 334, 341, 341, 347, 347, 350, 350, 353, 353, 362, 362, 363, 363, 373, 373, 375, 375, 385, 385, 389, 389, 395, 395, 398, 398, 404, 404, 406, 406, 416, 416, 421, 421, 425, 425, 440, 440, 464, 464, 468, 468, 470, 470, 484, 484, 493, 493, 496, 496, 504, 504, 509, 509, 510, 510, 518, 518, 520, 520, 533, 533, 538, 538, 539, 539, 546, 546, 551, 551, 554, 554, 556, 556, 561, 561, 563, 563, 572, 572, 577, 577, 582, 582, 598, 598, 718, 718, 722, 722, 725, 725, 729, 729, 733, 733, 738, 738, 740, 740, 749, 749, 754, 754, 776, 776, 779, 779, 790, 790, 795, 795, 797, 797, 804, 804, 821, 821], "q = (0, 0, 1)": [71, 71, 79, 79, 88, 88, 90, 90, 98, 98, 107, 107, 110, 110, 112, 112, 118, 118, 121, 121, 127, 127, 141, 141, 141, 141, 145, 145, 147, 147, 154, 154, 156, 156, 158, 158, 158, 158, 160, 160, 168, 168, 173, 173, 175, 175, 176, 176, 178, 178, 189, 189, 192, 192, 201, 201, 209, 209, 211, 211, 214, 214, 228, 228, 242, 242, 243, 243, 247, 247, 250, 250, 250, 250, 257, 257, 262, 262, 266, 266, 274, 274, 278, 278, 297, 297, 301, 301, 309, 309, 317, 317, 325, 325, 328, 328, 331, 331, 332, 332, 338, 338, 345, 345, 354, 354, 355, 355, 364, 364, 368, 368, 369, 369, 378, 378, 379, 379, 392, 392, 396, 396, 397, 397, 399, 399, 408, 408, 418, 418, 421, 421, 424, 424, 448, 448, 462, 462, 467, 467, 469, 469, 484, 484, 494, 494, 500, 500, 504, 504, 506, 506, 509, 509, 521, 521, 525, 525, 533, 533, 536, 536, 542, 542, 543, 543, 551, 551, 551, 551, 556, 556, 559, 559, 566, 566, 572, 572, 575, 575, 584, 584, 596, 596, 720, 720, 721, 721, 727, 727, 728, 728, 732, 732, 738, 738, 744, 744, 748, 748, 754, 754, 774, 774, 785, 785, 791, 791, 794, 794, 797, 797, 806, 806, 814, 814]}, "dispersion_cm-1": {"(ζ, 0, 0)": {"ζ = 0": [0, 0, 0, 65, 78, 94, 94, 96, 102, 102, 106, 109, 112, 112, 112, 119, 119, 123, 124, 124, "…", 797, 804, 804, 804, 807, 830], "ζ = 1/2*": [47, 60, 67, 78, 86, 89, 90, 93, 97, 100, 103, 104, 107, 112, 112, "…", 801, 804, 808, 811, 825], "ζ = 1": [71, 71, 79, 79, 88, 88, 90, 90, 98, 98, 107, 107, 110, 110, 112, 112, 118, 118, 121, 121, 127, 127, 141, 141, 141, 141, 145, 145, 147, 147, "…", 791, 791, 794, 794, 797, 797, 806, 806, 814, 814]}, "(ζ, ζ, 0)": {"ζ = 0": [0, 0, 0, 65, 78, 94, 94, 96, 102, 102, 106, 109, 112, 112, 112, 119, 119, 123, 124, 124, "…", 797, 804, 804, 804, 807, 830], "ζ = 1/4*": [30, 34, 63, 75, 78, 89, 92, 99, 103, 105, 107, 109, 109, 110, 113, "…", 802, 804, 806, 812, 828], "ζ = 1/2": [61, 61, 65, 65, 79, 79, 100, 100, 103, 103, 108, 108, 112, 112, 120, 120, 121, 121, 127, 127, 128, 128, 133, 133, 137, 137, 143, 143, 145, 145, "…", 790, 790, 795, 795, 797, 797, 804, 804, 821, 821]}, "(0, 0, ζ)": {"ζ = 0": [0, 0, 0, 65, 93, 94, 96, 102, 102, 102, 106, 109, 112, 112, 112, 119, 122, 123, 124, 124, "…", 797, 804, 804, 804, 807, 816], "ζ = 1/2*": [42, 42, 68, 89, 89, 92, 97, 100, 101, 101, 105, 108, 110, 110, 114, 116, 116, 116, 123, 123, 125, "…", 796, 796, 805, 807, 808, 808, 811], "ζ = 1": [71, 71, 79, 79, 88, 88, 90, 90, 98, 98, 107, 107, 110, 110, 112, 112, 118, 118, 121, 121, 127, 127, 141, 141, 141, 141, 145, 145, 147, 147, "…", 791, 791, 794, 794, 797, 797, 806, 806, 814, 814]}}, "density_of_states": {"bin_width_cm-1": 50, "percent_of_modes": [0, 4, 10, 11, 8, 7, 9, 9, 6, 5, 9, 8, 0, 0, 7, 5, 2]}, "mean_frequency_cm-1": 386, "mean_frequency_by_element_cm-1": {"Na": 159, "Li": 434, "Ge": 298, "O": 429}, "debye_temperature_of_the_mean_frequency_K": 741, "widest_gap_cm-1": 112, "branch_groups": [{"branches": 136, "range_cm-1": [0, 449], "kinetic_energy_percent": {"O": 45, "Li": 24, "Na": 17, "Ge": 14}}, {"branches": 48, "range_cm-1": [462, 606], "kinetic_energy_percent": {"Li": 80, "O": 17}}, {"branches": 32, "range_cm-1": [718, 830], "kinetic_energy_percent": {"O": 83, "Ge": 13}}], "zero_point_energy_meV_per_atom": 71.9, "vibrational_free_energy_meV_per_atom": {"50 K": 72, "100 K": 71, "200 K": 63, "298 K": 48, "600 K": -33, "1000 K": -194}, "vibrational_entropy_J_per_K_mol_atoms": {"50 K": 0.9, "100 K": 4.0, "200 K": 11.2, "298 K": 17.8, "600 K": 32.4, "1000 K": 44.5}, "isochoric_heat_capacity_J_per_K_mol_atoms": {"50 K": 2.3, "100 K": 7.0, "200 K": 14.3, "298 K": 18.4, "600 K": 22.8, "1000 K": 24.1}, "isochoric_specific_heat_at_298_K_J_per_g_K": 0.917, "mean_on_site_force_constant_N_per_m": {"Na": 40, "Li": 85, "Ge": 620, "O": 225}, "rms_displacement_along_one_axis_at_298_K_Å": {"Na": 0.138, "Li": 0.111, "Ge": 0.074, "O": 0.097}, "rms_displacement_along_one_axis_at_0_K_Å": {"Na": 0.073, "Li": 0.081, "Ge": 0.037, "O": 0.06}, "rms_displacement_by_axis_at_298_K_Å": {"Na": {"c": 0.158, "perpendicular to c": 0.126}, "Li": {"c": 0.103, "perpendicular to c": 0.115}, "Ge": {"c": 0.074, "perpendicular to c": 0.074}, "O": {"c": 0.092, "perpendicular to c": 0.099}}}, "structure": {"origin_choice": 2, "cell": {"a": 11.02, "c": 12.715}, "sites": [["Na", "16f", 0.227, 0.011, 0.408], ["Li", "16f", 0.0089, 0.1053, 0.3186], ["Li", "16f", 0.0219, 0.0933, 0.0563], ["Li", "16f", 0.0285, 0.0873, 0.5635], ["Ge", "16f", 0.0333, 0.0743, 0.8072], ["O", "16f", 0.0529, 0.4022, 0.9215], ["O", "16f", 0.0608, 0.421, 0.6955], ["O", "16f", 0.082, 0.4218, 0.1842], ["O", "16f", 0.0861, 0.4147, 0.4483]], "relaxed_in": "r²SCAN", "starting_structure": "a measured one from the Crystallography Open Database"}, "ground_state": {"method": "r²SCAN", "program": "dft", "energy_above_hull_meV_per_atom": 0, "magnetic_order": "none"}, "notes_on_the_results": {"notes": ["The zone's boundary is listed only where a wave doubles the cell. The softest mode there has 46% of its kinetic energy on Na, 25% on Ge and 22% on O, and moves the atoms mostly along c. Na moves furthest."]}, "run_times": {"this_property": ["r²SCAN single point, 136 runs: from 10 s (72 atoms, 16 k-points) to 2.7 min (144 atoms, 8 k-points) on 16 vCPUs (Intel Xeon), summing to 93 min.", "r²SCAN DFPT permittivity and Born charges with their ground state (72 atoms, 16 k-points, further k-points of its own for the field's response): 59 s on 16 vCPUs (Intel Xeon).", "phonopy, phonon spectrum and thermal properties from given force constants (72 atoms): 26 s on 4 vCPUs (AMD EPYC).", "phonopy, phonon density of states from given force constants (72 atoms): 9 s on 4 vCPUs (AMD EPYC).", "phonopy, phonon dispersion from given force constants (72 atoms): 4 s on 4 vCPUs (AMD EPYC).", "Together these used 25 vCPU-hours."]}}